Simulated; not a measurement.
{"formula": "RbBiZnTe3", "space_group": "P2_1/m", "property": "electric field gradients and quadrupole couplings", "method": {"name": "r²SCAN+rVV10", "program": "dft", "known_error": "In our tests on 74 crystals, 83 quadrupole couplings of various elements lay typically 10% from the measured ones, and within 25% four times in five, though small ones can be far off."}, "notes": ["The gradients are for atoms at rest. Vzz is the tensor's principal value of largest size. A coupling is the size of eQVzz/h, for the isotope's tabulated quadrupole moment Q (Stone, IAEA, INDC(NDS)-0833, 2021, and for Bi arXiv:2503.19488). A site's number counts its element's sites in the structure's order. The gradients are calculated with harder PAW data than usual, which can change the gradients at elements other than Bi by about a tenth.", "Spin–orbit coupling is left out, which can move the gradients at and beside Bi and Te. In our tests it moved some heavy elements' by next to nothing, and Bi's in Bi₂Se₃ by over half.", "The remaining notes are on the crystal's structure and ground state.", "Without spin–orbit coupling, the gap in r²SCAN+rVV10 of a compound of Pb, Bi or Po can be far wider than the real one, as it is in PbTe and Bi₂Te₃.", "With spin–orbit coupling a gap in r²SCAN+rVV10 is usually too narrow, so it needn't be nearer the real one than the gap without."], "structure": {"cell": {"a": 9.978, "b": 4.43, "c": 10.341, "beta": 107.39}, "sites": [["Rb", "2e", 0.2019, 0.25, 0.2481], ["Bi", "2e", 0.6691, 0.25, 0.1284], ["Zn", "2e", 0.0809, 0.25, 0.6095], ["Te", "2e", 0.1103, 0.25, 0.8715], ["Te", "2e", 0.5385, 0.25, 0.8288], ["Te", "2e", 0.8026, 0.25, 0.4653]], "relaxed_in": "r²SCAN+rVV10", "starting_structure": "a calculated one from the Alexandria database"}, "values": {"sites": {"Rb": {"Vzz_1e21_V_per_m2": -0.99, "asymmetry": 0.43, "isotope": "87Rb", "quadrupole_coupling_size_MHz": 3.19, "highest_NQR_line_MHz": 1.64}, "Bi": {"Vzz_1e21_V_per_m2": -6.3, "asymmetry": 0.51, "Vzz_axis": "towards a neighbouring Te", "isotope": "209Bi", "quadrupole_coupling_size_MHz": 64.3, "highest_NQR_line_MHz": 10.5}, "Zn": {"Vzz_1e21_V_per_m2": -1.6, "asymmetry": 0.19, "isotope": "67Zn", "quadrupole_coupling_size_MHz": 4.72, "highest_NQR_line_MHz": 1.41}, "Te1": {"Vzz_1e21_V_per_m2": -3.29, "asymmetry": 0.04}, "Te2": {"Vzz_1e21_V_per_m2": 17.5, "asymmetry": 0.02}, "Te3": {"Vzz_1e21_V_per_m2": -11.0, "asymmetry": 0.45}}}, "ground_state": {"method": "r²SCAN+rVV10", "program": "dft", "energy_above_hull_meV_per_atom": 16, "magnetic_order": "none"}, "notes_on_the_results": {"notes": ["By Löwdin's projections, Bi's p orbital along the axis of Vzz holds 0.85 electrons, and the two across it 0.84 each on average. These counts move charge from anions to cations, so they compare only between sites with like neighbours, and to about 0.03 electron. In our tests an imbalance of under 0.2 electron followed the gradient poorly."]}, "run_times": {"this_property": ["r²SCAN+rVV10 single point with electric field gradients (12 atoms, 90 k-points, 800 eV cutoff): 65 s on 16 vCPUs (Intel Xeon).", "r²SCAN+rVV10 single point (12 atoms, 90 k-points): 36 s on 16 vCPUs (Intel Xeon).", "Together these used 27 vCPU-minutes."]}}